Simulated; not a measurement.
{"formula": "Ta4GeC2S", "space_group": "P-6m2", "property": "optical response and colour of a metal", "method": {"name": "r²SCAN", "program": "dft", "known_error": "In our tests on 21 metals, its reflectance near 633 nm missed the measured one by 4 percentage points in the median, but by 19 to 28 in copper, TiN and AuAl₂, and in an earlier test by 38 in VN."}, "notes": ["The spectrum is that of independent particles, without local fields or spin–orbit coupling. The free electrons' damping isn't calculated, but taken as 0.1 eV. The transitions between bands are smeared by 0.1 eV, and their lifetimes, which would smooth peaks and dips, are left out.", "A reflectance is a flat surface's at normal incidence, and the colour is that of its mirror reflection in daylight. They and ε are means over polarisations. The film is free-standing and has that mean ε, and the sunlight is AM1.5G. The sphere is far smaller than the wavelength, and a value for a range is a mean over photon energy.", "The lowest plasmon is taken as the first energy at which ε₁ rises through zero with an ε₂ under 2, or under 5 if that zero is sharp. The strongest peak of energy loss can lie far higher. Over 8 eV ε₁ often grazes zero, so the plasmon can be many eV wide, and another zero could have counted. Its energy hasn't been tested against measurement."], "structure": {"cell": {"a": 3.294, "c": 11.817}, "sites": [["Ta", "2g", 0, 0, 0.3494], ["Ta", "2h", "1/3", "2/3", 0.162], ["Ge", "1a", 0, 0, 0], ["C", "2i", "2/3", "1/3", 0.2564], ["S", "1d", "1/3", "2/3", 0.5]], "relaxed_in": "r²SCAN", "starting_structure": "a calculated one from the Open Quantum Materials Database"}, "values": {"unscreened_plasma_energy_of_free_electrons_eV": 4.99, "least_unscreened_plasma_energy_over_polarisations_eV": 4.8, "polarisation_of_plasmon_and_onset": "none, as they are those of the mean ε", "lowest_plasmon_eV": 22.43, "interband_onset_eV": null, "reflectance_percent": {"450 nm": 48, "550 nm": 56, "633 nm": 64, "650 nm": 65}, "permittivity_at_633_nm": {"ε1": -8.8, "ε2": 22}, "interband_ε2": {"0.5 eV": 44, "0.75 eV": 45, "1 eV": 33, "1.25 eV": 36, "1.5 eV": 44, "2 eV": 21, "3 eV": 12, "5 eV": 11}, "plasmonic_quality_−ε1/ε2_at_633_nm": 0.39, "colour_CIELAB": {"L*": 80, "a*": 3, "b*": 9, "C*": 10}, "sunlight_absorbed_by_an_opaque_piece_percent": 39, "daylight_through_a_10_nm_film_percent": 25, "width_of_hyperbolic_range_eV": 0.0, "absorption_of_a_small_sphere_in_water_um2_per_um3": {"400 to 700 nm": 17, "700 to 1350 nm": 3.7}, "mean_interband_ε2_from_800_to_2500_nm": 40}, "ground_state": {"method": "r²SCAN", "program": "dft", "energy_above_hull_meV_per_atom": 71, "magnetic_order": "none"}, "notes_on_the_results": {"notes": ["The free electrons' plasma energy is 4.99 eV (5.1 across c and 4.8 along c). The mean ε₁ first rises through zero at 1.03 eV, but with an ε₂ of 35 that is too damped to count as a plasmon. The lowest zero that is sharp, or has little loss, is the plasmon at 22.43 eV.", "Up to 8 eV, the mean ε₂ of the transitions between bands has local peaks of 47 at 0.6 eV and 45 at 1.5 eV. It is already over 1 at 0.3 eV, the lowest energy that is looked at, so no onset is given. A clear window, in which it stays under 1 just above the plasmon, is looked for only where the plasmon lies under 5 eV.", "The absorption of a small sphere of it in water has no strong, clear peak between 0.5 and 5 eV, but rises to 40 μm² per μm³ by 5 eV. The sphere's plasmon needs ε₁ near −3.5 and a small ε₂.", "From 6.07 eV to 7.47 eV, ε₁ is negative for one polarisation and positive for another, and that is the widest of several such stretches. But to count as hyperbolic it has to be larger in size than ε₂ in both, and no such range is 0.05 eV wide. Within that stretch it comes nearest at 7.24 eV, where ε is 1.5 + 8.8i across c and −1.1 + 8.4i along c."]}, "run_times": {"this_property": ["r²SCAN single point with independent-particle optics (8 atoms, 676 k-points, 98 bands, k·p interpolation between the k-points): 65 s on 4 vCPUs (AMD EPYC)."]}}